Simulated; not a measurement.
{"material": "amorphous Ti₀.₆Ga₀.₄O₁.₁N₀.₄₇ on GaN", "family": "amorphous insulators on GaN and silicon carbide", "design": {"channel": "GaN", "host": "Ti", "guest": "Ga", "share": 0.4, "nitrogen": 0.3}, "what": "one periodic stack of amorphous Ti₀.₆Ga₀.₄O₁.₁N₀.₄₇ and GaN(0001), with two interfaces", "formula": "Ga139Ti29H18N145O58", "method": "Quenched from the melt with the learned potential PET-MAD, and partly relaxed in r²SCAN with the channel's inner planes held. The barriers use this stack's line-up, HSE06 edges for the channel, and dielectric-dependent PBE0 edges for the vibrating glass. The channel is two mirrored halves, whose backs are capped with hydrogen and face each other across a gap.", "check_against_measurements": {"summary": "Barriers for holes were compared with 18 photoemission values from three groups, mostly of simple oxides on GaN. A change of insulator within one group's values was 0.63 eV off, against 1.03 eV for predicting no change, but among the metal oxides alone it was hardly better than predicting no change. Barriers for electrons failed the same check (1.6 eV off, no better than no change), and oxynitrides, the interface's own dipole and the other properties are unchecked.", "properties": {"barrier for holes": {"bar": "missed, with an error in a change of 0.63 eV, where 0.5 was allowed and predicting no change gives 1.03", "least_change_taken_as_resolved": "0.65 eV"}}, "failed": {"barrier for electrons": "an error in a change of 1.63 eV, against a bar of 0.50 and 1.60 for predicting no change"}}, "known_limit": "Against 12 measured cases on GaN and SiC, ten of this method's conduction edges were within about 0.8 eV, as often high as low. MgO's was about 3 eV too low, and that of an oxide of Al and Ti 1.5 eV too high. So a change in the barrier for electrons between insulators was no better than predicting none.", "caveats": ["By our own rule, a cell is partly crystallised if its cations' strongest Bragg peak is over half a perfect crystal's. Glassy ones have 0.15 to 0.4 of it, and some lie between.", "The hybrid's gaps of these glasses can miss those of real films by about 2 eV either way. Silica's is 9.9 eV against a measured 8.9 (Afanas'ev and Stesmans, 2000), and MgO's barriers on GaN are 2.3 eV for holes and 0.1 for electrons, against a measured 1.2 and 2.8 (Supardan and colleagues, 2019)."], "against_photoemission": "This very pair wasn't compared. In the check's TiO₂ on GaN, the insulator's conduction edge over the channel's valence edge is 0.53 eV above one group's measured value, and the barrier for holes is 0.34 eV above one group's measured value. Nitrogen moves the valence edge, and this design may miss by another amount.", "quench_ps": 13.8, "partly_crystallised": false, "strongest_bragg_peak_of_the_cations": 0.274, "barriers_ev": {"electrons": 0.596, "holes": -0.111}, "r2scan_gap_at_one_k_point_ev": 1.587, "largest_force_left_ev_angstrom": 0.032, "structure_from_learned_potential": {"lattice_angstrom": [[9.567, 5.524, 0.0], [-9.567, 5.524, 0.0], [0.0, 0.0, 47.625]], "sites_fractional": [["Ga", 0.9919, 0.4939, 0.5905], ["Ga", 0.1624, 0.831, 0.5868], ["Ga", 0.9969, 0.0019, 0.5905], ["Ga", 0.1594, 0.3336, 0.5904], ["Ga", 0.3292, 0.6627, 0.5897], ["Ga", 0.3268, 0.165, 0.5868], ["Ga", 0.4964, 0.498, 0.5876], ["Ga", 0.6639, 0.8315, 0.5878], ["Ga", 0.494, 0.9975, 0.5893], ["Ga", 0.659, 0.3316, 0.5866], ["Ga", 0.8288, 0.6675, 0.5871], ["Ga", 0.8216, 0.1585, 0.59], ["N", 0.1602, 0.6605, 0.5762], ["N", 0.3297, 0.9984, 0.575], ["N", 0.1595, 0.1671, 0.5755], ["N", 0.3284, 0.4975, 0.5759], ["N", 0.4957, 0.8318, 0.5762], ["N", 0.4937, 0.3317, 0.5741], ["N", 0.6609, 0.6643, 0.5742], ["N", 0.831, 0.9983, 0.5756], ["N", 0.6594, 0.1633, 0.5757], ["N", 0.83, 0.4987, 0.5752], ["N", 0.9979, 0.8366, 0.5753], ["N", 0.9896, 0.3274, 0.5766], ["Ga", 0.1657, 0.6651, 0.5348], ["Ga", 0.3334, 0.0002, 0.5341], ["Ga", 0.1649, 0.1667, 0.5347], ["Ga", 0.3324, 0.4993, 0.5348], ["Ga", 0.4994, 0.8331, 0.5348], ["Ga", 0.4993, 0.3335, 0.5337], ["Ga", 0.6658, 0.6662, 0.5338], ["Ga", 0.834, 0.0002, 0.5347], ["Ga", 0.666, 0.1657, 0.5345], ["Ga", 0.8339, 0.5, 0.5344], ["Ga", 0.9996, 0.8345, 0.5343], ["Ga", 0.9985, 0.3325, 0.5353], ["N", 0.0, 0.5, 0.5212], ["N", 0.1667, 0.8333, 0.5212], ["N", 0.0, 0.0, 0.5212], ["N", 0.1667, 0.3333, 0.5212], ["N", 0.3333, 0.6667, 0.5212], ["N", 0.3333, 0.1667, 0.5212], ["N", 0.5, 0.5, 0.5212], ["N", 0.6667, 0.8333, 0.5212], ["N", 0.5, 0.0, 0.5212], ["N", 0.6667, 0.3333, 0.5212], ["N", 0.8333, 0.6667, 0.5212], ["N", 0.8333, 0.1667, 0.5212], ["Ga", 0.0, 0.5, 0.4801], ["Ga", 0.1667, 0.8333, 0.4801], ["Ga", 0.0, 0.0, 0.4801], ["Ga", 0.1667, 0.3333, 0.4801], ["Ga", 0.3333, 0.6667, 0.4801], ["Ga", 0.3333, 0.1667, 0.4801], ["Ga", 0.5, 0.5, 0.4801], ["Ga", 0.6667, 0.8333, 0.4801], ["Ga", 0.5, 0.0, 0.4801], ["Ga", 0.6667, 0.3333, 0.4801], ["Ga", 0.8333, 0.6667, 0.4801], ["Ga", 0.8333, 0.1667, 0.4801], ["N", 0.1667, 0.6667, 0.4666], ["N", 0.3333, 1.0, 0.4666], ["N", 0.1667, 0.1667, 0.4666], ["N", 0.3333, 0.5, 0.4666], ["N", 0.5, 0.8333, 0.4666], ["N", 0.5, 0.3333, 0.4666], ["N", 0.6667, 0.6667, 0.4666], ["N", 0.8333, 1.0, 0.4666], ["N", 0.6667, 0.1667, 0.4666], ["N", 0.8333, 0.5, 0.4666], ["N", 0.0, 0.8333, 0.4666], ["N", 1.0, 0.3333, 0.4666], ["Ga", 0.1667, 0.6667, 0.4255], ["Ga", 0.3333, 1.0, 0.4255], ["Ga", 0.1667, 0.1667, 0.4255], ["Ga", 0.3333, 0.5, 0.4255], ["Ga", 0.5, 0.8333, 0.4255], ["Ga", 0.5, 0.3333, 0.4255], ["Ga", 0.6667, 0.6667, 0.4255], ["Ga", 0.8333, 1.0, 0.4255], ["Ga", 0.6667, 0.1667, 0.4255], ["Ga", 0.8333, 0.5, 0.4255], ["Ga", 0.0, 0.8333, 0.4255], ["Ga", 1.0, 0.3333, 0.4255], ["N", 0.0, 0.5, 0.4121], ["N", 0.1667, 0.8333, 0.4121], ["N", 0.0, 0.0, 0.4121], ["N", 0.1667, 0.3333, 0.4121], ["N", 0.3333, 0.6667, 0.4121], ["N", 0.3333, 0.1667, 0.4121], ["N", 0.5, 0.5, 0.4121], ["N", 0.6667, 0.8333, 0.4121], ["N", 0.5, 0.0, 0.4121], ["N", 0.6667, 0.3333, 0.4121], ["N", 0.8333, 0.6667, 0.4121], ["N", 0.8333, 0.1667, 0.4121], ["Ga", 0.0, 0.5, 0.371], ["Ga", 0.1667, 0.8333, 0.371], ["Ga", 0.0, 0.0, 0.371], ["Ga", 0.1667, 0.3333, 0.371], ["Ga", 0.3333, 0.6667, 0.371], ["Ga", 0.3333, 0.1667, 0.371], ["Ga", 0.5, 0.5, 0.371], ["Ga", 0.6667, 0.8333, 0.371], ["Ga", 0.5, 0.0, 0.371], ["Ga", 0.6667, 0.3333, 0.371], ["Ga", 0.8333, 0.6667, 0.371], ["Ga", 0.8333, 0.1667, 0.371], ["N", 0.1667, 0.6667, 0.3576], ["N", 0.3333, 1.0, 0.3576], ["N", 0.1667, 0.1667, 0.3576], ["N", 0.3333, 0.5, 0.3576], ["N", 0.5, 0.8333, 0.3576], ["N", 0.5, 0.3333, 0.3576], ["N", 0.6667, 0.6667, 0.3576], ["N", 0.8333, 1.0, 0.3576], ["N", 0.6667, 0.1667, 0.3576], ["N", 0.8333, 0.5, 0.3576], ["N", 0.0, 0.8333, 0.3576], ["N", 1.0, 0.3333, 0.3576], ["H", 0.3333, 1.0, 0.3361], ["H", 0.1667, 0.1667, 0.3361], ["H", 0.3333, 0.5, 0.3361], ["H", 0.5, 0.8333, 0.3361], ["H", 0.6667, 0.6667, 0.3361], ["H", 0.6667, 0.1667, 0.3361], ["H", 0.8333, 0.5, 0.3361], ["H", 0.0, 0.8333, 0.3361], ["H", 1.0, 0.3333, 0.3361], ["Ga", 0.0057, 0.5031, 0.0004], ["Ga", 0.1696, 0.8351, 0.9986], ["Ga", 0.0046, 0.0014, 0.9972], ["Ga", 0.1689, 0.3339, 0.9997], ["Ga", 0.3338, 0.6657, 0.0028], ["Ga", 0.3369, 0.1649, 0.999], ["Ga", 0.4984, 0.4996, 0.0023], ["Ga", 0.6709, 0.836, 0.9967], ["Ga", 0.5031, 0.9966, 0.9993], ["Ga", 0.6676, 0.3326, 0.0071], ["Ga", 0.8342, 0.6711, 0.9988], ["Ga", 0.8395, 0.1711, 0.9998], ["N", 0.1673, 0.6692, 0.0142], ["N", 0.3368, 0.9987, 0.0134], ["N", 0.1715, 0.1682, 0.0125], ["N", 0.3313, 0.4978, 0.0151], ["N", 0.5043, 0.8326, 0.0139], ["N", 0.5011, 0.3322, 0.0143], ["N", 0.6672, 0.6684, 0.0128], ["N", 0.8374, 0.0021, 0.0121], ["N", 0.6693, 0.1661, 0.0136], ["N", 0.8358, 0.5024, 0.0122], ["N", 0.0022, 0.8335, 0.0127], ["N", 0.0029, 0.336, 0.0135], ["Ga", 0.1671, 0.668, 0.0548], ["Ga", 0.3335, 0.9993, 0.0541], ["Ga", 0.1669, 0.1664, 0.0537], ["Ga", 0.3321, 0.4992, 0.0553], ["Ga", 0.5015, 0.8335, 0.0544], ["Ga", 0.498, 0.3325, 0.0556], ["Ga", 0.6673, 0.6682, 0.054], ["Ga", 0.834, 0.9994, 0.0535], ["Ga", 0.6668, 0.1644, 0.0552], ["Ga", 0.8356, 0.5026, 0.0549], ["Ga", 0.001, 0.8342, 0.0537], ["Ga", 0.0008, 0.3334, 0.0545], ["N", 0.0, 0.5, 0.068], ["N", 0.1667, 0.8333, 0.068], ["N", 0.0, 0.0, 0.068], ["N", 0.1667, 0.3333, 0.068], ["N", 0.3333, 0.6667, 0.068], ["N", 0.3333, 0.1667, 0.068], ["N", 0.5, 0.5, 0.068], ["N", 0.6667, 0.8333, 0.068], ["N", 0.5, 0.0, 0.068], ["N", 0.6667, 0.3333, 0.068], ["N", 0.8333, 0.6667, 0.068], ["N", 0.8333, 0.1667, 0.068], ["Ga", 0.0, 0.5, 0.1091], ["Ga", 0.1667, 0.8333, 0.1091], ["Ga", 0.0, 0.0, 0.1091], ["Ga", 0.1667, 0.3333, 0.1091], ["Ga", 0.3333, 0.6667, 0.1091], ["Ga", 0.3333, 0.1667, 0.1091], ["Ga", 0.5, 0.5, 0.1091], ["Ga", 0.6667, 0.8333, 0.1091], ["Ga", 0.5, 0.0, 0.1091], ["Ga", 0.6667, 0.3333, 0.1091], ["Ga", 0.8333, 0.6667, 0.1091], ["Ga", 0.8333, 0.1667, 0.1091], ["N", 0.1667, 0.6667, 0.1225], ["N", 0.3333, 1.0, 0.1225], ["N", 0.1667, 0.1667, 0.1225], ["N", 0.3333, 0.5, 0.1225], ["N", 0.5, 0.8333, 0.1225], ["N", 0.5, 0.3333, 0.1225], ["N", 0.6667, 0.6667, 0.1225], ["N", 0.8333, 1.0, 0.1225], ["N", 0.6667, 0.1667, 0.1225], ["N", 0.8333, 0.5, 0.1225], ["N", 0.0, 0.8333, 0.1225], ["N", 1.0, 0.3333, 0.1225], ["Ga", 0.1667, 0.6667, 0.1636], ["Ga", 0.3333, 1.0, 0.1636], ["Ga", 0.1667, 0.1667, 0.1636], ["Ga", 0.3333, 0.5, 0.1636], ["Ga", 0.5, 0.8333, 0.1636], ["Ga", 0.5, 0.3333, 0.1636], ["Ga", 0.6667, 0.6667, 0.1636], ["Ga", 0.8333, 1.0, 0.1636], ["Ga", 0.6667, 0.1667, 0.1636], ["Ga", 0.8333, 0.5, 0.1636], ["Ga", 0.0, 0.8333, 0.1636], ["Ga", 1.0, 0.3333, 0.1636], ["N", 0.0, 0.5, 0.177], ["N", 0.1667, 0.8333, 0.177], ["N", 0.0, 0.0, 0.177], ["N", 0.1667, 0.3333, 0.177], ["N", 0.3333, 0.6667, 0.177], ["N", 0.3333, 0.1667, 0.177], ["N", 0.5, 0.5, 0.177], ["N", 0.6667, 0.8333, 0.177], ["N", 0.5, 0.0, 0.177], ["N", 0.6667, 0.3333, 0.177], ["N", 0.8333, 0.6667, 0.177], ["N", 0.8333, 0.1667, 0.177], ["Ga", 0.0, 0.5, 0.2181], ["Ga", 0.1667, 0.8333, 0.2181], ["Ga", 0.0, 0.0, 0.2181], ["Ga", 0.1667, 0.3333, 0.2181], ["Ga", 0.3333, 0.6667, 0.2181], ["Ga", 0.3333, 0.1667, 0.2181], ["Ga", 0.5, 0.5, 0.2181], ["Ga", 0.6667, 0.8333, 0.2181], ["Ga", 0.5, 0.0, 0.2181], ["Ga", 0.6667, 0.3333, 0.2181], ["Ga", 0.8333, 0.6667, 0.2181], ["Ga", 0.8333, 0.1667, 0.2181], ["N", 0.1667, 0.6667, 0.2316], ["N", 0.3333, 1.0, 0.2316], ["N", 0.1667, 0.1667, 0.2316], ["N", 0.3333, 0.5, 0.2316], ["N", 0.5, 0.8333, 0.2316], ["N", 0.5, 0.3333, 0.2316], ["N", 0.6667, 0.6667, 0.2316], ["N", 0.8333, 1.0, 0.2316], ["N", 0.6667, 0.1667, 0.2316], ["N", 0.8333, 0.5, 0.2316], ["N", 0.0, 0.8333, 0.2316], ["N", 1.0, 0.3333, 0.2316], ["H", 0.3333, 1.0, 0.253], ["H", 0.1667, 0.1667, 0.253], ["H", 0.3333, 0.5, 0.253], ["H", 0.5, 0.8333, 0.253], ["H", 0.6667, 0.6667, 0.253], ["H", 0.6667, 0.1667, 0.253], ["H", 0.8333, 0.5, 0.253], ["H", 0.0, 0.8333, 0.253], ["H", 1.0, 0.3333, 0.253], ["O", 0.9716, 0.7188, 0.7816], ["O", 0.039, 0.6724, 0.9143], ["O", 0.3788, 0.2356, 0.8654], ["Ti", 0.1177, 0.5083, 0.7732], ["O", 0.1534, 0.546, 0.8637], ["Ti", 0.0279, 0.2761, 0.8268], ["N", 0.7648, 0.8226, 0.6773], ["O", 0.7244, 0.5342, 0.9102], ["Ti", 0.6035, 0.5062, 0.7411], ["O", 0.0274, 0.5139, 0.9613], ["Ti", 0.7375, 0.3092, 0.7599], ["O", 0.2986, 0.2944, 0.9194], ["N", 0.1455, 0.0097, 0.9088], ["O", 0.57, 0.8614, 0.7681], ["O", 0.6691, 0.0251, 0.9037], ["O", 0.3777, 0.0546, 0.7223], ["O", 0.1161, 0.6898, 0.7294], ["Ti", 0.3708, 0.0046, 0.9447], ["N", 0.1698, 0.5032, 0.678], ["Ti", 0.3248, 0.1928, 0.6994], ["Ti", 0.8369, 0.0094, 0.6521], ["Ti", 0.0696, 0.0244, 0.7297], ["Ga", 0.4828, 0.7634, 0.9441], ["Ti", 0.9567, 0.6585, 0.7465], ["O", 0.7774, 0.1708, 0.7766], ["O", 0.4971, 0.6199, 0.9235], ["N", 0.9288, 0.1732, 0.6739], ["Ti", 0.0275, 0.8667, 0.9335], ["Ga", 0.169, 0.1505, 0.8113], ["Ga", 0.4949, 0.3914, 0.7921], ["O", 0.7678, 0.1046, 0.6275], ["Ti", 0.3495, 0.0847, 0.7608], ["O", 0.9423, 0.4763, 0.7608], ["O", 0.7865, 0.5588, 0.7239], ["N", 0.1529, 0.3429, 0.6302], ["Ti", 0.0022, 0.3477, 0.9349], ["N", 0.0264, 0.997, 0.9585], ["O", 0.3892, 0.5329, 0.8734], ["O", 0.5222, 0.9583, 0.8195], ["O", 0.5123, 0.47, 0.8252], ["O", 0.4425, 0.4956, 0.7637], ["Ga", 0.793, 0.1757, 0.6983], ["O", 0.469, 0.9857, 0.6289], ["N", 0.1863, 0.8323, 0.9577], ["O", 0.8254, 0.6799, 0.9602], ["N", 0.9852, 0.1968, 0.9132], ["O", 0.9466, 0.8141, 0.7277], ["Ti", 0.2303, 0.6441, 0.7085], ["Ga", 0.4744, 0.9383, 0.8911], ["O", 0.7754, 0.3052, 0.6684], ["O", 0.6409, 0.3326, 0.6253], ["N", 0.246, 0.2139, 0.7328], ["O", 0.2973, 0.8172, 0.6803], ["O", 0.3375, 0.2153, 0.7884], ["Ti", 0.7134, 0.6759, 0.9311], ["O", 0.0971, 0.3331, 0.7692], ["O", 0.3698, 0.1497, 0.9616], ["O", 0.9536, 0.4626, 0.63], ["Ga", 0.3595, 0.7981, 0.8222], ["O", 0.3112, 0.6638, 0.7882], ["O", 0.8423, 0.1925, 0.9607], ["Ti", 0.8756, 0.5266, 0.8972], ["Ga", 0.0446, 0.5742, 0.8389], ["N", 0.4304, 0.7804, 0.7199], ["Ga", 0.4732, 0.325, 0.6462], ["N", 0.5076, 0.207, 0.6737], ["N", 0.6509, 0.4266, 0.77], ["O", 0.1372, 0.9793, 0.8219], ["O", 0.9896, 0.749, 0.6755], ["Ga", 0.3095, 0.8161, 0.6427], ["O", 0.148, 0.0411, 0.693], ["N", 0.7048, 0.5264, 0.6723], ["Ti", 0.3796, 0.3918, 0.8517], ["Ga", 0.805, 0.4916, 0.6421], ["Ti", 0.4404, 0.6933, 0.7565], ["Ga", 0.929, 0.1444, 0.7704], ["Ti", 0.5826, 0.7738, 0.6984], ["O", 0.3924, 0.7976, 0.8634], ["N", 0.2459, 0.5377, 0.7385], ["O", 0.1906, 0.5084, 0.9193], ["O", 0.8933, 0.2158, 0.8545], ["O", 0.4571, 0.458, 0.9653], ["N", 0.7423, 0.2767, 0.7227], ["Ti", 0.6091, 0.1326, 0.6542], ["Ti", 0.3005, 0.491, 0.6563], ["O", 0.5444, 0.1489, 0.7691], ["N", 0.0037, 0.0069, 0.6329], ["N", 0.6714, 0.8452, 0.956], ["N", 0.206, 0.3064, 0.8346], ["N", 0.5196, 0.9898, 0.9596], ["Ti", 0.2992, 0.6184, 0.8853], ["Ti", 0.1356, 0.8653, 0.7965], ["O", 0.0396, 0.4486, 0.8114], ["O", 0.5163, 0.3631, 0.717], ["O", 0.8523, 0.8113, 0.9134], ["O", 0.3212, 0.6634, 0.6288], ["Ga", 0.441, 0.9481, 0.704], ["N", 0.8304, 0.6693, 0.6266], ["Ti", 0.8445, 0.1874, 0.8907], ["O", 0.1398, 0.9847, 0.7628], ["Ga", 0.0028, 0.8299, 0.6412], ["O", 0.3135, 0.93, 0.7809], ["N", 0.8758, 0.3562, 0.9081], ["O", 0.6072, 0.6826, 0.7277], ["Ga", 0.1699, 0.1856, 0.6452], ["O", 0.3217, 0.6463, 0.9641], ["O", 0.1687, 0.7451, 0.8223], ["Ga", 0.1007, 0.1385, 0.9307], ["Ti", 0.6646, 0.361, 0.6944], ["Ti", 0.3252, 0.1545, 0.8992], ["O", 0.3647, 0.7796, 0.9164], ["O", 0.4894, 0.6398, 0.672], ["Ga", 0.2581, 0.3755, 0.7461], ["O", 0.5084, 0.5022, 0.6274], ["N", 0.9828, 0.1185, 0.8049], ["O", 0.1585, 0.3354, 0.9604], ["O", 0.9368, 0.0736, 0.7365], ["Ga", 0.5906, 0.0212, 0.7854], ["Ti", 0.6634, 0.6691, 0.6468], ["Ga", 0.6982, 0.0267, 0.9448], ["O", 0.6826, 0.8202, 0.6263], ["N", 0.4252, 0.0618, 0.9067], ["Ga", 0.0137, 0.3581, 0.6547], ["O", 0.1618, 0.8301, 0.626], ["Ti", 0.1635, 0.6659, 0.9406], ["Ti", 0.3406, 0.4539, 0.9393], ["N", 0.3195, 0.3208, 0.6708], ["Ti", 0.8434, 0.7148, 0.6954], ["O", 0.3227, 0.1854, 0.6249], ["O", 0.8969, 0.5492, 0.8597], ["N", 0.619, 0.012, 0.6835]]}, "structure_after_r2scan": {"lattice_angstrom": [[9.567, 5.524, 0.0], [-9.567, 5.524, 0.0], [0.0, 0.0, 47.625]], "sites_fractional": [["Ga", 0.9951, 0.497, 0.5906], ["Ga", 0.1652, 0.8337, 0.5874], ["Ga", 0.9999, 0.0055, 0.5909], ["Ga", 0.163, 0.3373, 0.5907], ["Ga", 0.3322, 0.666, 0.5902], ["Ga", 0.3296, 0.1678, 0.5872], ["Ga", 0.4996, 0.5011, 0.5882], ["Ga", 0.6669, 0.8341, 0.5886], ["Ga", 0.4963, 0.0004, 0.5898], ["Ga", 0.6622, 0.3352, 0.587], ["Ga", 0.8322, 0.6707, 0.5876], ["Ga", 0.8238, 0.1609, 0.5903], ["N", 0.1634, 0.6634, 0.5764], ["N", 0.3321, 0.001, 0.5752], ["N", 0.1624, 0.1702, 0.5757], ["N", 0.332, 0.5013, 0.5762], ["N", 0.4989, 0.8347, 0.5766], ["N", 0.4964, 0.3348, 0.5743], ["N", 0.6638, 0.6672, 0.5745], ["N", 0.8333, 0.0009, 0.5758], ["N", 0.6617, 0.1662, 0.5759], ["N", 0.8329, 0.5017, 0.5754], ["N", 0.0011, 0.8399, 0.5755], ["N", 0.9924, 0.33, 0.5768], ["Ga", 0.166, 0.6654, 0.535], ["Ga", 0.3338, 0.0004, 0.5344], ["Ga", 0.1652, 0.1671, 0.5349], ["Ga", 0.3329, 0.5, 0.535], ["Ga", 0.4998, 0.8334, 0.5351], ["Ga", 0.4995, 0.3339, 0.5339], ["Ga", 0.6661, 0.6666, 0.5342], ["Ga", 0.8341, 0.0004, 0.5349], ["Ga", 0.6662, 0.1661, 0.5348], ["Ga", 0.8342, 0.5005, 0.5346], ["Ga", 0.0003, 0.8351, 0.5346], ["Ga", 0.9988, 0.3327, 0.5354], ["N", 0.0, 0.5, 0.5212], ["N", 0.1667, 0.8333, 0.5212], ["N", 0.0, 0.0, 0.5212], ["N", 0.1667, 0.3333, 0.5212], ["N", 0.3333, 0.6667, 0.5212], ["N", 0.3333, 0.1667, 0.5212], ["N", 0.5, 0.5, 0.5212], ["N", 0.6667, 0.8333, 0.5212], ["N", 0.5, 0.0, 0.5212], ["N", 0.6667, 0.3333, 0.5212], ["N", 0.8333, 0.6667, 0.5212], ["N", 0.8333, 0.1667, 0.5212], ["Ga", 0.0, 0.5, 0.4801], ["Ga", 0.1667, 0.8333, 0.4801], ["Ga", 0.0, 0.0, 0.4801], ["Ga", 0.1667, 0.3333, 0.4801], ["Ga", 0.3333, 0.6667, 0.4801], ["Ga", 0.3333, 0.1667, 0.4801], ["Ga", 0.5, 0.5, 0.4801], ["Ga", 0.6667, 0.8333, 0.4801], ["Ga", 0.5, 0.0, 0.4801], ["Ga", 0.6667, 0.3333, 0.4801], ["Ga", 0.8333, 0.6667, 0.4801], ["Ga", 0.8333, 0.1667, 0.4801], ["N", 0.1667, 0.6667, 0.4666], ["N", 0.3333, 1.0, 0.4666], ["N", 0.1667, 0.1667, 0.4666], ["N", 0.3333, 0.5, 0.4666], ["N", 0.5, 0.8333, 0.4666], ["N", 0.5, 0.3333, 0.4666], ["N", 0.6667, 0.6667, 0.4666], ["N", 0.8333, 1.0, 0.4666], ["N", 0.6667, 0.1667, 0.4666], ["N", 0.8333, 0.5, 0.4666], ["N", 0.0, 0.8333, 0.4666], ["N", 1.0, 0.3333, 0.4666], ["Ga", 0.1667, 0.6667, 0.4255], ["Ga", 0.3333, 1.0, 0.4255], ["Ga", 0.1667, 0.1667, 0.4255], ["Ga", 0.3333, 0.5, 0.4255], ["Ga", 0.5, 0.8333, 0.4255], ["Ga", 0.5, 0.3333, 0.4255], ["Ga", 0.6667, 0.6667, 0.4255], ["Ga", 0.8333, 1.0, 0.4255], ["Ga", 0.6667, 0.1667, 0.4255], ["Ga", 0.8333, 0.5, 0.4255], ["Ga", 0.0, 0.8333, 0.4255], ["Ga", 1.0, 0.3333, 0.4255], ["N", 0.0, 0.5, 0.4121], ["N", 0.1667, 0.8333, 0.4121], ["N", 0.0, 0.0, 0.4121], ["N", 0.1667, 0.3333, 0.4121], ["N", 0.3333, 0.6667, 0.4121], ["N", 0.3333, 0.1667, 0.4121], ["N", 0.5, 0.5, 0.4121], ["N", 0.6667, 0.8333, 0.4121], ["N", 0.5, 0.0, 0.4121], ["N", 0.6667, 0.3333, 0.4121], ["N", 0.8333, 0.6667, 0.4121], ["N", 0.8333, 0.1667, 0.4121], ["Ga", 0.0, 0.5, 0.371], ["Ga", 0.1667, 0.8333, 0.371], ["Ga", 0.0, 0.0, 0.371], ["Ga", 0.1667, 0.3333, 0.371], ["Ga", 0.3333, 0.6667, 0.371], ["Ga", 0.3333, 0.1667, 0.371], ["Ga", 0.5, 0.5, 0.371], ["Ga", 0.6667, 0.8333, 0.371], ["Ga", 0.5, 0.0, 0.371], ["Ga", 0.6667, 0.3333, 0.371], ["Ga", 0.8333, 0.6667, 0.371], ["Ga", 0.8333, 0.1667, 0.371], ["N", 0.1667, 0.6667, 0.3576], ["N", 0.3333, 1.0, 0.3576], ["N", 0.1667, 0.1667, 0.3576], ["N", 0.3333, 0.5, 0.3576], ["N", 0.5, 0.8333, 0.3576], ["N", 0.5, 0.3333, 0.3576], ["N", 0.6667, 0.6667, 0.3576], ["N", 0.8333, 1.0, 0.3576], ["N", 0.6667, 0.1667, 0.3576], ["N", 0.8333, 0.5, 0.3576], ["N", 0.0, 0.8333, 0.3576], ["N", 1.0, 0.3333, 0.3576], ["H", 0.3333, 1.0, 0.3361], ["H", 0.1667, 0.1667, 0.3361], ["H", 0.3333, 0.5, 0.3361], ["H", 0.5, 0.8333, 0.3361], ["H", 0.6667, 0.6667, 0.3361], ["H", 0.6667, 0.1667, 0.3361], ["H", 0.8333, 0.5, 0.3361], ["H", 0.0, 0.8333, 0.3361], ["H", 1.0, 0.3333, 0.3361], ["Ga", 0.0066, 0.5015, 0.0007], ["Ga", 0.1707, 0.8332, 0.9979], ["Ga", 0.0056, 0.9982, 0.9958], ["Ga", 0.1702, 0.3334, 0.9997], ["Ga", 0.336, 0.6657, 0.0026], ["Ga", 0.3376, 0.1657, 0.9985], ["Ga", 0.4973, 0.4962, 0.0022], ["Ga", 0.6711, 0.8366, 0.9968], ["Ga", 0.5045, 0.9978, 0.0], ["Ga", 0.6694, 0.3319, 0.0066], ["Ga", 0.8299, 0.6648, 0.9993], ["Ga", 0.8407, 0.1701, 0.9999], ["N", 0.1689, 0.6683, 0.014], ["N", 0.3361, 0.9983, 0.0134], ["N", 0.171, 0.1662, 0.0121], ["N", 0.3319, 0.4977, 0.0152], ["N", 0.5049, 0.8328, 0.014], ["N", 0.5027, 0.3305, 0.0145], ["N", 0.6647, 0.6668, 0.0129], ["N", 0.8399, 0.0015, 0.0119], ["N", 0.6721, 0.1665, 0.014], ["N", 0.8376, 0.5004, 0.0131], ["N", 0.0008, 0.8295, 0.0119], ["N", 0.004, 0.3348, 0.0137], ["Ga", 0.1673, 0.6681, 0.0546], ["Ga", 0.3332, 0.9992, 0.0539], ["Ga", 0.1667, 0.166, 0.0534], ["Ga", 0.3322, 0.4993, 0.0553], ["Ga", 0.5014, 0.8334, 0.0544], ["Ga", 0.4983, 0.3322, 0.0554], ["Ga", 0.6664, 0.668, 0.054], ["Ga", 0.8345, 0.9993, 0.0532], ["Ga", 0.6672, 0.1647, 0.0552], ["Ga", 0.8356, 0.5021, 0.0549], ["Ga", 0.0009, 0.8338, 0.0533], ["Ga", 0.0008, 0.3333, 0.0545], ["N", 0.0, 0.5, 0.068], ["N", 0.1667, 0.8333, 0.068], ["N", 0.0, 0.0, 0.068], ["N", 0.1667, 0.3333, 0.068], ["N", 0.3333, 0.6667, 0.068], ["N", 0.3333, 0.1667, 0.068], ["N", 0.5, 0.5, 0.068], ["N", 0.6667, 0.8333, 0.068], ["N", 0.5, 0.0, 0.068], ["N", 0.6667, 0.3333, 0.068], ["N", 0.8333, 0.6667, 0.068], ["N", 0.8333, 0.1667, 0.068], ["Ga", 0.0, 0.5, 0.1091], ["Ga", 0.1667, 0.8333, 0.1091], ["Ga", 0.0, 0.0, 0.1091], ["Ga", 0.1667, 0.3333, 0.1091], ["Ga", 0.3333, 0.6667, 0.1091], ["Ga", 0.3333, 0.1667, 0.1091], ["Ga", 0.5, 0.5, 0.1091], ["Ga", 0.6667, 0.8333, 0.1091], ["Ga", 0.5, 0.0, 0.1091], ["Ga", 0.6667, 0.3333, 0.1091], ["Ga", 0.8333, 0.6667, 0.1091], ["Ga", 0.8333, 0.1667, 0.1091], ["N", 0.1667, 0.6667, 0.1225], ["N", 0.3333, 1.0, 0.1225], ["N", 0.1667, 0.1667, 0.1225], ["N", 0.3333, 0.5, 0.1225], ["N", 0.5, 0.8333, 0.1225], ["N", 0.5, 0.3333, 0.1225], ["N", 0.6667, 0.6667, 0.1225], ["N", 0.8333, 1.0, 0.1225], ["N", 0.6667, 0.1667, 0.1225], ["N", 0.8333, 0.5, 0.1225], ["N", 0.0, 0.8333, 0.1225], ["N", 1.0, 0.3333, 0.1225], ["Ga", 0.1667, 0.6667, 0.1636], ["Ga", 0.3333, 1.0, 0.1636], ["Ga", 0.1667, 0.1667, 0.1636], ["Ga", 0.3333, 0.5, 0.1636], ["Ga", 0.5, 0.8333, 0.1636], ["Ga", 0.5, 0.3333, 0.1636], ["Ga", 0.6667, 0.6667, 0.1636], ["Ga", 0.8333, 1.0, 0.1636], ["Ga", 0.6667, 0.1667, 0.1636], ["Ga", 0.8333, 0.5, 0.1636], ["Ga", 0.0, 0.8333, 0.1636], ["Ga", 1.0, 0.3333, 0.1636], ["N", 0.0, 0.5, 0.177], ["N", 0.1667, 0.8333, 0.177], ["N", 0.0, 0.0, 0.177], ["N", 0.1667, 0.3333, 0.177], ["N", 0.3333, 0.6667, 0.177], ["N", 0.3333, 0.1667, 0.177], ["N", 0.5, 0.5, 0.177], ["N", 0.6667, 0.8333, 0.177], ["N", 0.5, 0.0, 0.177], ["N", 0.6667, 0.3333, 0.177], ["N", 0.8333, 0.6667, 0.177], ["N", 0.8333, 0.1667, 0.177], ["Ga", 0.0, 0.5, 0.2181], ["Ga", 0.1667, 0.8333, 0.2181], ["Ga", 0.0, 0.0, 0.2181], ["Ga", 0.1667, 0.3333, 0.2181], ["Ga", 0.3333, 0.6667, 0.2181], ["Ga", 0.3333, 0.1667, 0.2181], ["Ga", 0.5, 0.5, 0.2181], ["Ga", 0.6667, 0.8333, 0.2181], ["Ga", 0.5, 0.0, 0.2181], ["Ga", 0.6667, 0.3333, 0.2181], ["Ga", 0.8333, 0.6667, 0.2181], ["Ga", 0.8333, 0.1667, 0.2181], ["N", 0.1667, 0.6667, 0.2316], ["N", 0.3333, 1.0, 0.2316], ["N", 0.1667, 0.1667, 0.2316], ["N", 0.3333, 0.5, 0.2316], ["N", 0.5, 0.8333, 0.2316], ["N", 0.5, 0.3333, 0.2316], ["N", 0.6667, 0.6667, 0.2316], ["N", 0.8333, 1.0, 0.2316], ["N", 0.6667, 0.1667, 0.2316], ["N", 0.8333, 0.5, 0.2316], ["N", 0.0, 0.8333, 0.2316], ["N", 1.0, 0.3333, 0.2316], ["H", 0.3333, 1.0, 0.253], ["H", 0.1667, 0.1667, 0.253], ["H", 0.3333, 0.5, 0.253], ["H", 0.5, 0.8333, 0.253], ["H", 0.6667, 0.6667, 0.253], ["H", 0.6667, 0.1667, 0.253], ["H", 0.8333, 0.5, 0.253], ["H", 0.0, 0.8333, 0.253], ["H", 1.0, 0.3333, 0.253], ["O", 0.9838, 0.7245, 0.7831], ["O", 0.0459, 0.6674, 0.914], ["O", 0.3943, 0.2396, 0.8663], ["Ti", 0.1348, 0.5269, 0.7696], ["O", 0.1586, 0.5335, 0.8618], ["Ti", 0.0522, 0.2974, 0.8281], ["N", 0.7748, 0.8319, 0.6781], ["O", 0.7223, 0.5089, 0.908], ["Ti", 0.6175, 0.5125, 0.7421], ["O", 0.031, 0.5111, 0.9616], ["Ti", 0.7489, 0.3157, 0.7603], ["O", 0.287, 0.2758, 0.9195], ["N", 0.1393, 0.9999, 0.9051], ["O", 0.5889, 0.8685, 0.7693], ["O", 0.6739, 0.0276, 0.9036], ["O", 0.389, 0.0614, 0.7232], ["O", 0.1394, 0.6824, 0.7368], ["Ti", 0.3751, 0.0027, 0.9452], ["N", 0.1823, 0.5115, 0.6786], ["Ti", 0.3345, 0.1975, 0.7003], ["Ti", 0.8435, 0.0153, 0.6528], ["Ti", 0.0842, 0.0295, 0.7317], ["Ga", 0.492, 0.7458, 0.9431], ["Ti", 0.9688, 0.6627, 0.7487], ["O", 0.7918, 0.1791, 0.7766], ["O", 0.51, 0.5985, 0.9273], ["N", 0.9382, 0.1818, 0.6737], ["Ti", 0.0403, 0.8597, 0.9308], ["Ga", 0.19, 0.1642, 0.8129], ["Ga", 0.5133, 0.4024, 0.7939], ["O", 0.7727, 0.1102, 0.6279], ["Ti", 0.3648, 0.0953, 0.7622], ["O", 0.9446, 0.4786, 0.7615], ["O", 0.7987, 0.5686, 0.7252], ["N", 0.1614, 0.3496, 0.6304], ["Ti", 0.0004, 0.3375, 0.9359], ["N", 0.0306, 0.9846, 0.9574], ["O", 0.4023, 0.5345, 0.8769], ["O", 0.5376, 0.9647, 0.82], ["O", 0.5329, 0.4799, 0.8273], ["O", 0.4593, 0.5038, 0.7655], ["Ga", 0.8032, 0.1888, 0.6976], ["O", 0.474, 0.9923, 0.6293], ["N", 0.192, 0.8265, 0.9573], ["O", 0.7851, 0.6261, 0.9622], ["N", 0.984, 0.1904, 0.9131], ["O", 0.9666, 0.8186, 0.7289], ["Ti", 0.2489, 0.6531, 0.7096], ["Ga", 0.4801, 0.9326, 0.8911], ["O", 0.7838, 0.3136, 0.6682], ["O", 0.6482, 0.3415, 0.6256], ["N", 0.2651, 0.2167, 0.7354], ["O", 0.3083, 0.8239, 0.6814], ["O", 0.3575, 0.2247, 0.7904], ["Ti", 0.7109, 0.6419, 0.9299], ["O", 0.1075, 0.3472, 0.7648], ["O", 0.3593, 0.1403, 0.9611], ["O", 0.9636, 0.4716, 0.6301], ["Ga", 0.3729, 0.8068, 0.8218], ["O", 0.3249, 0.6727, 0.7866], ["O", 0.8441, 0.1922, 0.9608], ["Ti", 0.8848, 0.5221, 0.8957], ["Ga", 0.0589, 0.5782, 0.8372], ["N", 0.4491, 0.7938, 0.7207], ["Ga", 0.4777, 0.328, 0.6466], ["N", 0.5167, 0.2153, 0.674], ["N", 0.6652, 0.433, 0.7711], ["O", 0.1542, 0.9911, 0.8238], ["O", 0.0009, 0.762, 0.6763], ["Ga", 0.316, 0.8226, 0.6436], ["O", 0.1579, 0.0492, 0.6946], ["N", 0.7194, 0.5398, 0.6733], ["Ti", 0.3998, 0.3998, 0.8536], ["Ga", 0.8133, 0.4984, 0.6427], ["Ti", 0.4596, 0.7019, 0.7572], ["Ga", 0.9498, 0.1627, 0.7712], ["Ti", 0.5937, 0.7773, 0.6992], ["O", 0.3967, 0.794, 0.8627], ["N", 0.2736, 0.5462, 0.7371], ["O", 0.1981, 0.5065, 0.9191], ["O", 0.9075, 0.2274, 0.854], ["O", 0.4277, 0.424, 0.9676], ["N", 0.7503, 0.2865, 0.7224], ["Ti", 0.6188, 0.1391, 0.654], ["Ti", 0.3111, 0.4979, 0.657], ["O", 0.5577, 0.1542, 0.7698], ["N", 0.0094, 0.0131, 0.6334], ["N", 0.6738, 0.8502, 0.9567], ["N", 0.2287, 0.32, 0.8366], ["N", 0.5266, 0.0038, 0.9608], ["Ti", 0.3019, 0.6141, 0.8846], ["Ti", 0.1495, 0.8773, 0.7979], ["O", 0.0619, 0.4596, 0.8088], ["O", 0.5281, 0.3723, 0.7174], ["O", 0.8588, 0.7853, 0.9149], ["O", 0.3298, 0.6716, 0.6293], ["Ga", 0.4547, 0.9583, 0.7046], ["N", 0.8389, 0.6756, 0.627], ["Ti", 0.8495, 0.1881, 0.8896], ["O", 0.1528, 0.9915, 0.7651], ["Ga", 0.0089, 0.8364, 0.6416], ["O", 0.3279, 0.9407, 0.7831], ["N", 0.883, 0.3546, 0.908], ["O", 0.6206, 0.6886, 0.7282], ["Ga", 0.1771, 0.1927, 0.6457], ["O", 0.3277, 0.6459, 0.964], ["O", 0.1829, 0.7528, 0.8226], ["Ga", 0.0917, 0.1193, 0.9284], ["Ti", 0.6718, 0.3677, 0.6948], ["Ti", 0.3243, 0.1432, 0.8981], ["O", 0.3823, 0.7727, 0.9156], ["O", 0.4983, 0.6422, 0.673], ["Ga", 0.2762, 0.3812, 0.7466], ["O", 0.5158, 0.5084, 0.628], ["N", 0.012, 0.1451, 0.8054], ["O", 0.153, 0.335, 0.9607], ["O", 0.9531, 0.077, 0.7385], ["Ga", 0.6077, 0.0288, 0.786], ["Ti", 0.6714, 0.6731, 0.6477], ["Ga", 0.6953, 0.0262, 0.9448], ["O", 0.6923, 0.8252, 0.6269], ["N", 0.4214, 0.0507, 0.9064], ["Ga", 0.0251, 0.3675, 0.6544], ["O", 0.1676, 0.8349, 0.6266], ["Ti", 0.1678, 0.6573, 0.9409], ["Ti", 0.3308, 0.435, 0.9394], ["N", 0.3266, 0.3252, 0.6714], ["Ti", 0.8548, 0.7239, 0.6967], ["O", 0.3274, 0.1893, 0.6252], ["O", 0.9099, 0.5468, 0.8584], ["N", 0.6295, 0.0243, 0.6831]]}, "definitions": "The barrier for holes is the channel's valence edge less the insulator's, and that for electrons is the insulator's conduction edge less the channel's. By our own rule, the glass's valence edge passes over one filled level for every 20 anions, which in oxides usually puts it 0.2 to 0.7 eV under the highest, and with nitrogen can put it further. Its conduction edge passes over up to as many empty levels that are spread over fewer than ten atoms.", "run_times": ["r²SCAN and HSE06 on the channel's crystal (4 atoms): 11 s on 16 vCPUs (Intel Xeon).", "melt, quench and vibrations of the glass with PET-MAD, 6 runs (115 atoms): 1,394 to 2,117 s each on 4 vCPUs (AMD EPYC, Intel Xeon).", "r²SCAN relaxation of the glass in the DFT code, 6 runs (115 atoms): 445 to 1,252 s each on 16 vCPUs (AMD EPYC, Intel Xeon).", "levels of the glass in the DFT code, once with HSE06 and twice with dielectric-dependent PBE0, 6 runs (115 atoms): 505 to 1,079 s each on 16 vCPUs (AMD EPYC, Intel Xeon).", "melt and quench of the insulator on the channel with PET-MAD, 10 runs (299 atoms): 1,449 to 1,948 s each on 16 vCPUs (AMD EPYC).", "r²SCAN relaxation of the stack in the DFT code, 10 runs (389 atoms): 359 to 1,301 s each on 16 vCPUs (AMD EPYC, Intel Xeon)."]}